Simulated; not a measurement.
{"formula": "K3TlMn2Br8", "space_group": "P-3m1", "property": "band gap", "method": {"name": "HSE06, without phonons or spin–orbit coupling, but for the values that name the coupling", "program": "dft", "known_error": "In our tests on 44 magnetic insulators of 3d metals, HSE06 missed the measured gap, mostly an edge of absorption, by 0.7 eV on average, and was usually too wide."}, "notes": ["Excitations within a partly filled d shell can absorb light far below this gap.", "That is with the moments along c, and is only an estimate, since a magnet's band edges may be other states in the two methods.", "The remaining notes are on the crystal's structure and ground state.", "r²SCAN+U+rVV10 can choose the wrong magnetic order, or give one to a crystal that really has none."], "values": {"band_gap_eV": 4.45, "gap_type": "indirect", "valence_top_at": "K", "conduction_bottom_at": "M", "least_direct_gap_eV": 4.5, "least_direct_gap_at": "M", "band_gap_with_spin_orbit_eV": 4.21, "sizes_of_the_largest_moments_within_atomic_spheres_μB": {"Mn": 4.36}}, "structure": {"cell": {"a": 8, "c": 9.314}, "sites": [["K", "1a", 0, 0, 0], ["K", "2d", "1/3", "2/3", 0.433], ["Tl", "1b", 0, 0, 0.5], ["Mn", "2d", "1/3", "2/3", 0.8407], ["Br", "2d", "1/3", "2/3", 0.1011], ["Br", "6i", 0.1714, 0.8286, 0.7175]], "relaxed_in": "r²SCAN+U+rVV10 (U = 1.7 eV on Mn)", "starting_structure": "a calculated one from the Alexandria database"}, "ground_state": {"method": "r²SCAN+U+rVV10", "program": "dft", "energy_above_hull_meV_per_atom": 126, "band_gap_eV": 3.92, "band_gap_with_spin_orbit_eV": 3.68, "magnetic_order": "antiferromagnetic"}, "notes_on_the_results": {"notes": ["At their nearest, the two edges' k-points lie 0.26 Å⁻¹ apart.", "The gap with spin–orbit coupling is HSE06's, less the 0.24 eV that the coupling takes from the gap in r²SCAN+U+rVV10 on this structure."]}, "run_times": {"this_property": ["HSE06 single point with band energies (14 atoms, 18 k-points, bands at 2 k-points, spin-polarised): 61 s on 16 vCPUs (Intel Xeon)."]}}